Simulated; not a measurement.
{"material": "amorphous Hf₆₈Nb₁₇Si₁₅ oxide", "nominal_atomic_percent": {"Hf": 22.04, "Nb": 5.51, "O": 67.59, "Si": 4.86}, "how_its_cells_were_made": "The learned potential PET-MAD-S 1.6 cooled 6 melts of about 101 atoms (starting temperature 4100 to 4400 K) at 91 to 96 K/ps, with its pressure corrected to DFT's, to 45% of their starting temperature, and then to 300 K in a few ps. VASP, in r²SCAN+rVV10 without spin, then relaxed each glass's atoms and volume at 0 K. Springs kept the hot anions from pairing. So fast a quench leaves more disorder than a real glass has, and the composition may really crystallise or unmix.", "cell": "Number 2 of 6. One cell's values scatter about the glass's.", "atoms_in_the_cell": {"Hf": 22, "Nb": 6, "O": 69, "Si": 5}, "structure": {"method": "A learned potential's quench, last relaxed in r²SCAN+rVV10 by our DFT code.", "cubic_cell_side_angstrom": 10.804, "positions_angstrom": {"Hf": [[4.49, 8.52, 10.66], [0.22, 3.68, 6.5], [9.67, 2.13, 3.97], [3.63, 3.94, 6.52], [7.83, 9.92, 4.76], [7.14, 9.0, 1.44], [7.98, 4.89, 1.78], [4.83, 5.95, 2.23], [5.16, 1.28, 10.44], [6.35, 2.34, 3.46], [9.21, 1.15, 7.6], [9.69, 7.14, 3.35], [5.15, 4.48, 9.78], [2.71, 2.14, 3.62], [1.95, 1.08, 8.27], [4.74, 10.44, 7.27], [2.26, 3.79, 0.64], [1.21, 10.67, 5.31], [8.37, 3.69, 9.21], [10.19, 10.19, 2.17], [8.44, 1.66, 0.79], [4.31, 10.28, 2.55]], "Nb": [[7.27, 6.82, 9.9], [1.04, 8.3, 9.14], [2.16, 8.04, 3.31], [3.71, 7.11, 8.09], [6.68, 5.22, 5.03], [9.28, 7.09, 6.93]], "O": [[4.56, 1.43, 2.96], [0.77, 6.42, 3.83], [8.35, 10.54, 6.56], [9.2, 8.0, 5.25], [3.05, 8.78, 1.73], [2.88, 0.03, 6.56], [9.95, 5.77, 1.67], [10.4, 8.34, 7.91], [6.64, 8.6, 10.22], [1.51, 1.87, 10.12], [1.07, 1.94, 4.78], [5.38, 7.69, 1.51], [8.63, 8.86, 2.99], [2.8, 7.65, 9.91], [6.9, 5.11, 8.84], [10.19, 10.74, 4.2], [7.63, 2.58, 7.55], [8.58, 10.36, 0.92], [1.97, 2.92, 7.37], [3.66, 5.21, 8.32], [8.0, 7.16, 0.95], [7.8, 5.92, 6.3], [6.98, 3.41, 5.1], [2.44, 0.1, 3.59], [6.54, 1.68, 1.41], [5.01, 3.11, 7.85], [2.05, 4.14, 2.85], [8.0, 7.52, 8.32], [1.92, 4.71, 5.5], [0.84, 4.88, 10.67], [1.91, 2.06, 1.7], [6.27, 9.84, 3.14], [0.1, 7.46, 10.6], [10.03, 1.44, 2.06], [3.22, 6.49, 3.29], [10.41, 5.64, 6.84], [8.81, 3.61, 0.39], [8.17, 5.86, 3.58], [10.09, 3.26, 8.22], [0.32, 0.51, 7.13], [6.14, 0.68, 8.61], [1.5, 8.74, 4.93], [1.93, 7.39, 7.65], [4.24, 7.58, 6.32], [6.06, 9.21, 5.73], [8.24, 3.12, 2.78], [0.83, 10.5, 0.87], [3.99, 2.92, 4.91], [4.54, 8.9, 8.57], [8.83, 1.47, 9.62], [5.67, 1.13, 6.23], [3.39, 0.34, 0.62], [6.46, 2.87, 9.98], [5.48, 10.2, 0.71], [6.38, 5.27, 0.58], [5.79, 6.96, 4.14], [3.81, 0.7, 8.83], [3.72, 5.18, 0.75], [0.36, 8.41, 2.5], [3.94, 2.93, 10.54], [9.59, 2.33, 5.95], [5.17, 6.71, 9.66], [5.97, 4.44, 3.0], [9.17, 5.68, 9.86], [10.57, 4.09, 4.3], [5.07, 5.2, 5.93], [3.98, 8.91, 4.11], [1.47, 10.04, 9.18], [7.82, 1.01, 4.07]], "Si": [[10.43, 5.93, 0.09], [5.06, 8.11, 5.02], [6.15, 1.98, 7.54], [1.86, 0.86, 0.57], [1.2, 4.88, 4.04]]}}, "density": {"method": "The volume that VASP's r²SCAN+rVV10 gave after the learned potential's quench.", "known_error": "It was 4% from the measured density (root mean square) in 45 oxide glasses and dense films.", "g_per_cm3": 7.54}, "thermal_conductivity": {"method": "Calculated by the harmonic theory of Allen and Feldman, in r²SCAN+rVV10 without spin, by our plane-wave PAW DFT code. That relaxed the cell's atoms again at its volume, to 0.003 eV/Å, and found its force constants by perturbation theory, at 500 eV and Γ. They were interpolated to 4×4×4 wavevectors, with the long-ranged forces of the Born charges. A mode's diffusivity sums its couplings to the others by the heat flux, and we gave that sum's delta function a Gaussian's standard deviation of 1.2 meV, which is four spacings of the lower half of the modes. The modes have Bose–Einstein statistics, and the structure is frozen at every temperature. Anharmonicity, the long free paths of sound waves, any electrons' heat and a film's interfaces are left out.", "known_error": "It usually reads low, and it failed its check on films. For about 55 bulk oxide glasses at room temperature, it gave a median 0.8 of the measured value, and 0.65 to 1.1 for eight in ten. About a quarter of those were measured as diffusivities, which we multiplied by our own heat capacities. For 19 oxide and nitride films the median was 0.8 too, but that range was 0.5 to 1.6, and it predicted the changes between one laboratory's films no better than assuming none. In–Zn and In–Ga–Zn oxides read 0.45 to 0.75, and no oxide of Hf or Zr could be checked. Other temperatures are nearly unchecked, and the cold values can be much lower still, as Si₃N₄'s was at 100 K.", "at_300_k_w_per_m_k": 0.739, "along_x_y_and_z_at_300_k_w_per_m_k": [0.72, 0.746, 0.75], "by_temperature_w_per_m_k": {"100 K": 0.349, "150 K": 0.487, "200 K": 0.595, "250 K": 0.678, "300 K": 0.739, "400 K": 0.818, "500 K": 0.865, "600 K": 0.893}}, "dielectric_response": {"method": "Perturbation theory in r²SCAN+rVV10 by our DFT code, on a shifted 2×2×2 mesh, with the ions' part from the harmonic modes at Γ. One soft mode can dominate that part in a cell.", "known_error": "These weren't themselves checked against measurements. In 356 oxide cells both constants were a median 2% above those of a method in VASP, whose static constant erred by about 25% against measured oxides. That one was 1.6 to 1.8 times too high for five of nine films with much La or Zr, and only 0.4 to 0.6 of the four highest measured constants, those of Nb₂O₅, SrTa₂O₆, LaLuO₃ and a bismuth borate.", "electronic_dielectric_constant": 4.21, "static_dielectric_constant": 16.9, "mean_born_charges_e": {"Hf": 5.03, "Nb": 5.81, "O": -2.38, "Si": 3.67}}, "run_times": ["r²SCAN+rVV10 relaxation, perturbation theory with a field and Allen–Feldman sums in our DFT code (102 atoms): 861 s on 16 vCPUs (AMD EPYC)."]}